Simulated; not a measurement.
{"formula": "YRu3Si2", "space_group": "P6/mmm", "property": "surface energy and work function", "of": {"face": "(1 0 -1 0)", "terminations": ["half a plane of Si, with 2 Ru at 0.80 Å beneath it as cut", "half a plane of Si, with YRu at 1.59 Å beneath it as cut"]}, "method": {"name": "r²SCAN on a slab", "program": "dft", "known_error": "In our r²SCAN tests on four faces of Fe and Ni, work functions were 0.25 to 1.0 eV too low, and Fe's mean surface energy matched measurement; other magnets' are untested."}, "notes": ["The slab was started in the crystal's magnetic order, and no other was tried at the face.", "The surface stress is rough: in our test on one face of a metal, it went from 0.8 to 1.9 N/m with the mesh and the thickness.", "The moments are sizes, for each element's outermost atoms, however deep those lie. Each is within a sphere whose radius is about 0.4 of its atom's shortest bond, so a change in that bond at the face changes the value by that alone.", "The cut leaves half of one plane on each side, and a face that ends in a whole plane can have very different values.", "The cut breaks 20.0 Y–Ru (3.30 Å), 15.0 Ru–Si (2.42 Å), 12.5 Y–Si (3.19 Å) and 10.0 Ru–Ru (2.76 Å) bonds per nm², for the two new faces together.", "The slab's two sides differ, so its energy and stress are their means, and any pair of numbers is in the order of the terminations.", "The slab is bare and stoichiometric. A learned potential (PET-OMat) chose its cut and starting positions, from which r²SCAN relaxed it, with its middle held. A reconstruction may have been missed, and no other thickness was tried."], "caution": "The crystal's structure or ground state is in some doubt; see the notes after the results.", "values": {"mean_surface_energy_J_per_m2": 2.23, "work_function_eV": [5.01, 4.5], "mean_tensile_surface_stress_averaged_over_directions_N_per_m": 2.9, "outer_atoms_move_out_from_slab_middle_A": [{"Si": -0.31}, {"Si": -0.47}], "moment_within_spheres_of_topmost_atoms_μB": [{"Ru": 0.57}, {"Ru": 0.06}], "their_moment_within_spheres_in_the_crystal_μB": [{"Ru": 0.34}, {"Ru": 0.34}]}, "structure": {"cell": {"a": 5.52, "c": 3.63}, "sites": [["Y", "1a", 0, 0, 0], ["Ru", "3g", 0.5, 0, 0.5], ["Si", "2c", "1/3", "2/3", 0]], "relaxed_in": "r²SCAN", "starting_structure": "a calculated one from the Materials Project", "slab": {"atoms": 36, "thickness_A": 14.3, "surface_cell": {"a": 6.61, "b": 6.61, "gamma": 66.7}}}, "ground_state": {"method": "r²SCAN", "program": "dft", "energy_above_hull_meV_per_atom": 113, "magnetic_order": "ferromagnetic", "kind_of_order_is_decided_in_this_method": false}, "notes_on_the_results": {"notes": ["Relaxing forms new Si–Si bonds of 2.44 Å.", "Another cut of this face gives 2.14 J/m², as the mean of its two sides.", "The remaining notes are on the crystal's structure and ground state.", "The magnetic order is undecided, since the lowest states are too close to rank with confidence. DFT often gives a metal weak moments that the real one lacks, so this one's may not be real.", "The ground state leaves out spin–orbit coupling, which is strong on Ru, and can change or remove the moments, and with them the order and any gap."]}, "run_times": {"this_property": ["The learned potential PET-OMat, first guess at the structure, which DFT may not use (6 atoms): 7 s on 4 vCPUs (Intel Xeon).", "The learned potential PET-OMat, screening and relaxations of candidate slabs, 3 runs (at most 96 atoms): from 48 s (1 face) to 4.4 min (11 faces) on 16 vCPUs (AMD EPYC), summing to 6.2 min.", "r²SCAN relaxation in a fixed cell, 6 runs (spin-polarised, cell with vacuum): from 19 s (18 atoms, 49 k-points, 4 steps) to 5.1 min (60 atoms, 16 k-points, 9 steps) on 16 vCPUs (AMD EPYC), summing to 12 min.", "r²SCAN single point, 10 runs (spin-polarised): from 28 s (18 atoms, 100 k-points, cell with vacuum) to 3.0 min (60 atoms, 36 k-points, cell with vacuum) on 16 vCPUs, summing to 15 min.", "r²SCAN single point, 2 runs (6 atoms, spin-polarised): 26 s (1,800 k-points) and 84 s (2,100 k-points) on 4 vCPUs (AMD EPYC).", "Together these used 8.8 vCPU-hours.", "These runs were for 6 cuts of its faces together."]}}